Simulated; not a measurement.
{"material": "amorphous Al₂O₃", "nominal_atomic_percent": {"Al": 40.0, "O": 60.0}, "how_its_cells_were_made": "The learned potential PET-MAD-S 1.6 cooled 6 melts of about 100 atoms (starting temperature 3200 to 3400 K) at 70 to 75 K/ps, with its pressure corrected to DFT's, to 45% of their starting temperature, and then to 300 K in a few ps. VASP, in r²SCAN+rVV10 without spin, then relaxed each glass's atoms and volume at 0 K. Springs kept the hot anions from pairing. So fast a quench leaves more disorder than a real glass has, and the composition may really crystallise or unmix.", "cell": "Number 5 of 6. One cell's values scatter about the glass's.", "atoms_in_the_cell": {"Al": 40, "O": 60}, "structure": {"method": "A learned potential's quench, last relaxed in r²SCAN+rVV10 by our DFT code.", "cubic_cell_side_angstrom": 10.181, "positions_angstrom": {"Al": [[7.2, 3.99, 5.62], [1.16, 2.33, 1.01], [0.23, 0.86, 3.3], [2.56, 9.72, 3.31], [3.69, 7.72, 5.73], [9.74, 7.63, 3.88], [7.81, 6.52, 1.82], [1.74, 9.8, 0.39], [9.07, 5.72, 7.76], [2.19, 3.74, 3.9], [9.2, 0.42, 8.48], [6.62, 4.19, 2.46], [4.19, 6.11, 9.66], [4.14, 2.29, 2.26], [9.15, 3.03, 9.15], [7.32, 9.62, 2.7], [6.61, 1.66, 0.33], [1.65, 1.14, 8.46], [4.04, 2.85, 9.61], [0.32, 5.39, 0.45], [3.61, 2.24, 6.32], [3.47, 5.0, 1.84], [9.3, 7.77, 10.14], [8.46, 2.29, 2.91], [4.41, 9.23, 8.55], [4.94, 0.17, 4.59], [4.16, 5.18, 5.01], [5.84, 1.79, 7.72], [1.55, 7.46, 1.77], [0.42, 2.18, 6.13], [6.27, 7.29, 3.97], [4.66, 8.16, 1.47], [2.04, 6.59, 7.41], [0.91, 9.32, 5.99], [10.18, 5.06, 5.42], [6.07, 6.66, 7.01], [6.88, 9.1, 9.87], [8.14, 8.42, 6.48], [6.67, 4.64, 9.47], [7.74, 1.06, 5.58]], "O": [[2.04, 1.74, 6.77], [9.97, 2.37, 7.76], [6.84, 0.04, 1.06], [2.08, 8.15, 6.47], [0.9, 3.57, 5.1], [0.54, 5.78, 6.95], [0.02, 2.51, 2.57], [8.58, 9.11, 9.16], [9.93, 6.36, 9.23], [8.65, 4.75, 6.19], [2.8, 6.79, 8.93], [5.83, 0.25, 8.68], [5.85, 5.07, 5.97], [2.92, 5.28, 3.57], [3.68, 9.11, 4.61], [2.83, 9.95, 9.06], [9.56, 6.46, 1.49], [4.79, 8.08, 7.19], [8.78, 0.48, 2.79], [1.84, 5.79, 1.26], [7.26, 2.63, 1.68], [0.1, 3.66, 0.2], [3.96, 0.94, 3.32], [4.41, 6.47, 1.29], [4.68, 6.81, 4.52], [3.9, 4.45, 0.09], [8.16, 1.6, 9.42], [4.9, 3.87, 2.57], [7.56, 7.67, 0.53], [0.48, 0.8, 9.86], [5.66, 5.85, 8.65], [7.85, 7.01, 7.55], [6.88, 5.85, 3.19], [6.09, 2.97, 9.28], [4.73, 1.76, 0.72], [3.6, 3.38, 5.02], [10.02, 5.96, 4.04], [5.14, 8.42, 9.96], [6.71, 0.33, 4.28], [7.09, 5.06, 0.93], [8.03, 10.14, 6.91], [2.99, 8.75, 1.69], [0.46, 10.15, 7.46], [4.26, 2.67, 7.85], [9.62, 8.43, 5.49], [8.23, 4.44, 8.7], [6.98, 2.42, 6.47], [2.34, 2.31, 9.73], [3.24, 5.96, 6.31], [5.76, 8.58, 2.78], [1.32, 0.25, 4.57], [6.79, 7.8, 5.55], [1.55, 0.57, 1.99], [2.5, 3.1, 2.21], [4.82, 0.96, 6.16], [1.1, 8.27, 3.26], [8.16, 8.04, 3.13], [9.33, 1.59, 5.01], [7.5, 3.41, 3.96], [0.71, 8.4, 0.51]]}}, "density": {"method": "The volume that VASP's r²SCAN+rVV10 gave after the learned potential's quench.", "known_error": "It was 4% from the measured density (root mean square) in 45 oxide glasses and dense films.", "g_per_cm3": 3.21}, "thermal_conductivity": {"method": "Calculated by the harmonic theory of Allen and Feldman, in r²SCAN+rVV10 without spin, by our plane-wave PAW DFT code. That relaxed the cell's atoms again at its volume, to 0.003 eV/Å, and found its force constants by perturbation theory, at 500 eV and Γ. They were interpolated to 4×4×4 wavevectors, with the long-ranged forces of the Born charges. A mode's diffusivity sums its couplings to the others by the heat flux, and we gave that sum's delta function a Gaussian's standard deviation of 1.5 meV, which is four spacings of the lower half of the modes. The modes have Bose–Einstein statistics, and the structure is frozen at every temperature. Anharmonicity, the long free paths of sound waves, any electrons' heat and a film's interfaces are left out.", "known_error": "It usually reads low, and it failed its check on films. For about 55 bulk oxide glasses at room temperature, it gave a median 0.8 of the measured value, and 0.65 to 1.1 for eight in ten. About a quarter of those were measured as diffusivities, which we multiplied by our own heat capacities. For 19 oxide and nitride films the median was 0.8 too, but that range was 0.5 to 1.6, and it predicted the changes between one laboratory's films no better than assuming none. In–Zn and In–Ga–Zn oxides read 0.45 to 0.75, and no oxide of Hf or Zr could be checked. Other temperatures are nearly unchecked, and the cold values can be much lower still, as Si₃N₄'s was at 100 K.", "at_300_k_w_per_m_k": 1.62, "along_x_y_and_z_at_300_k_w_per_m_k": [1.64, 1.61, 1.62], "by_temperature_w_per_m_k": {"100 K": 0.591, "150 K": 0.962, "200 K": 1.25, "250 K": 1.47, "300 K": 1.62, "400 K": 1.83, "500 K": 1.94, "600 K": 2.01}}, "dielectric_response": {"method": "Perturbation theory in r²SCAN+rVV10 by our DFT code, on a shifted 2×2×2 mesh, with the ions' part from the harmonic modes at Γ. One soft mode can dominate that part in a cell.", "known_error": "These weren't themselves checked against measurements. In 356 oxide cells both constants were a median 2% above those of a method in VASP, whose static constant erred by about 25% against measured oxides. That one was 1.6 to 1.8 times too high for five of nine films with much La or Zr, and only 0.4 to 0.6 of the four highest measured constants, those of Nb₂O₅, SrTa₂O₆, LaLuO₃ and a bismuth borate.", "electronic_dielectric_constant": 2.84, "static_dielectric_constant": 9.26, "mean_born_charges_e": {"Al": 2.78, "O": -1.85}}, "run_times": ["r²SCAN+rVV10 relaxation, perturbation theory with a field and Allen–Feldman sums in our DFT code (100 atoms): 375 s on 16 vCPUs (AMD EPYC)."]}